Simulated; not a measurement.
{"formula": "Mg2SeS", "space_group": "P3m1", "property": "orbital make-up of the electronic states", "method": {"name": "r²SCAN, with Löwdin's projections of the states", "program": "our DFT code", "known_error": "In our tests on 61 crystals, our DFT code and VASP agreed within 0.05 eV on a centre and 1 point on a share nine times in ten, but another choice of orbitals often changes a share by 10 to 60% of itself, and typically moves a centre by 0.1 eV, or by 0.3 for an early metal's d and 0.7 for a metal's p."}, "notes": ["Our DFT code projects the states on free atoms' orbitals, made orthogonal by Löwdin's method, and our own script averages over energy, so counts and shares are approximate.", "A shell's centre is the mean energy of the middle 80% of its filled states, over all its element's atoms, and its marks are the means around their 10% and 90% points. Its count includes its share of the bonds, so a formally empty shell has one too.", "Energies are from the valence-band top, and states are counted down to −17 eV. A shell may have gaps between its marks, so its centre is a mean and needn't be a level. Weight in a distant band can pull a mark far out, and the centre too.", "The shares of the highest filled and the lowest empty state are means over any states that are degenerate with them. Those within 0.3 eV can differ, since a flatter band nearby can outweigh that state.", "These states are calculated without spin–orbit coupling, which would split Se 4p.", "The remaining notes are on the crystal's structure and ground state.", "The gap in r²SCAN is typically 20 to 30% too narrow, by our tests."], "caution": "Some of these results are doubtful; see the notes after them.", "structure": {"cell": {"a": 4.123, "c": 6.64}, "sites": [["Mg", "1a", 0, 0, 0], ["Mg", "1b", "1/3", "2/3", 0.4769], ["Se", "1a", 0, 0, 0.6111], ["S", "1b", "1/3", "2/3", 0.1073]], "relaxed_in": "r²SCAN", "starting_structure": "a calculated one from the Open Quantum Materials Database"}, "values": {"filled_shells": {"Se 4p": {"electrons_per_atom": 5.4, "centre_eV": -1.28, "lower_mark_eV": -2.8, "upper_mark_eV": -0.4}, "S 3p": {"electrons_per_atom": 5.5, "centre_eV": -1.75, "lower_mark_eV": -3.0, "upper_mark_eV": -0.7}}, "shares_within_0.3_eV_of_the_valence_band_top_percent": {"Se 4p": 87, "S 3p": 11, "the rest": 2}, "shares_within_0.3_eV_of_the_conduction_band_bottom_percent": {"S 3p": 2, "Se 4p": 2, "the rest": 96}, "shares_of_the_highest_filled_state_percent": {"Se 4p": 92, "S 3p": 6, "the rest": 2}, "shares_of_the_lowest_empty_state_percent": {"the rest": 100}}, "ground_state": {"method": "r²SCAN", "program": "our DFT code", "energy_above_hull_meV_per_atom": 21, "magnetic_order": "none"}, "notes_on_the_results": {"notes": ["The rest of the states lies in shells that aren't named, such as most elements' outer s, or in no orbital, as between the atoms. At the conduction-band bottom it is so large that the named shells are a poor description. Most metals' empty p shells aren't projected on, so their neighbours' counts and shares take in part of that weight."]}, "run_times": {"this_property": ["Our DFT code, r²SCAN single point with density of states (4 atoms, 196 k-points, 2,304-point k-mesh for the density of states): 17 s on 4 vCPUs (AMD EPYC)."]}}